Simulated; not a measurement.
{"formula": "RaGeF6", "space_group": "R-3", "property": "spin–orbit splittings at the band edges", "method": {"name": "r²SCAN with spin–orbit coupling", "program": "dft", "known_error": "In our tests on 11 semiconductors with no atom heavier than tellurium, r²SCAN's split-off energies were typically 5% under the measured ones (in Carrier and Wei, arXiv:cond-mat/0403409), while its gaps are usually too narrow, and its spin splittings have had only one test against measurement (Sakano et al., arXiv:1205.3005)."}, "notes": ["The bands, and so the gap, were made self-consistent with spin–orbit coupling, with no atom moved.", "The crystal has an inversion, which with time reversal keeps every level twofold, so no band's spins are split.", "The remaining notes are on the crystal's structure and ground state.", "Nearly all the compounds of Ra from which the hull is built are copies of like elements' compounds, so a missing competing phase is likelier than usual.", "The gap of a halide in r²SCAN is typically 25 to 35% too narrow, by our tests."], "values": {"r²SCAN_gap_without_the_coupling_eV": 7.06, "r²SCAN_gap_with_the_coupling_eV": 7.06, "valence_top_at": "Γ", "conduction_bottom_at": "Γ", "valence_spin_splitting_meV": 0, "valence_spin_splitting_coefficient_α_eV_Å": 0, "conduction_spin_splitting_meV": 0, "conduction_spin_splitting_coefficient_α_eV_Å": 0}, "structure": {"cell": {"a": 7.406, "c": 7.28}, "sites": [["Ra", "3a", 0, 0, 0], ["Ge", "3b", 0, 0, 0.5], ["F", "18f", 0.0749, 0.2223, 0.6473]], "relaxed_in": "r²SCAN", "starting_structure": "a guess, made by putting other elements into another crystal's structure, with its cell estimated from like compounds, by learned potentials and a fit to DFT's volumes"}, "ground_state": {"method": "r²SCAN", "program": "dft", "energy_above_hull_meV_per_atom": 0, "magnetic_order": "none"}, "notes_on_the_results": {"notes": ["Without the coupling, neither edge is a threefold level that lies clear of the other bands, so no split-off energy is given."]}, "run_times": {"this_property": ["r²SCAN+SOC single point with band energies (8 atoms, 100 k-points, with a search for the band edges over many further k-points): 48 s on 16 vCPUs (Intel Xeon)."]}}